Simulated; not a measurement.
{"fragment": "CH3", "formula": "CH3", "covered_by": "Me-amd*, 4 in the cell, or 2.2 a nm²", "abbreviations": {"Me-amd": "N,N'-dimethylacetamidinate, C4H9N2"}, "face": "θ-CuAl₂(001)", "about": "Part of a network of reactions for the thermal atomic layer deposition of CuAl2 on itself. The slab was cut from the crystal at rev-vdW-DF2's lattice (a = 6.044, c = 4.870 Å), and is 7.1 Å thick, with its lowest 55% of atoms held and Al outermost. In rev-vdW-DF2 it had the lowest surface energy of 29 endings of 9 low-index faces that aren't polar, each in its smallest cell, at chemical potentials midway between those of the film's equilibria with its two neighbouring solids. In rev-vdW-DF2's tests of this slab with Cl, CO and an adatom, a finer k-mesh than the energies' moved an energy of adsorption by up to 0.07 eV (5.8%), a wider cell (where the site was the same) by 0.02 eV (1.8%), and more held layers by 0.10 eV (8.0%), where the percentages are of those energies' mean size. The film is taken to be this form of the crystal, though it may grow in another, or be amorphous.", "method": "Plane-wave PAW DFT in our DFT code. rev-vdW-DF2 made the structures and vibrations, from starts that learned potentials proposed, and r²SCAN+rVV10, optB88-vdW and RPBE are single points on those structures. optB88-vdW is close kin to rev-vdW-DF2, so their agreement shows little. RPBE has no dispersion, so it binds large fragments too weakly, to the slab and to each other. A star marks what is adsorbed. Energies are electronic, with no zero-point energy unless they say so. PET-MAD ran with D3 dispersion. The slab is Al80Cu30, with its lowest 60 atoms held, in a cell of 1.83 nm² by 25 Å, with a dipole correction. Its k-mesh is 2×2 shifted for structures and 3×3 for energies, which are extrapolated from a Gaussian smearing of 0.2 eV. Each energy had a search for lower electronic states. rev-vdW-DF2's also tested for a magnet, and the other methods have spin only where it found one. In a bond or a structure the slab's atoms are marked (s) and the layer's (l), and z is from the slab's highest atom under the layer alone. Atoms count as bonded within 1.22 times the sum of their covalent radii plus 0.1 Å, and hollows of different stacking aren't told apart. Wavenumbers are with the slab held still, so by the reduced mass the stretch of a bond to one of its atoms is too low, by up to about half where that atom is much the lighter. The layer is held still too, so the stretch of a heavy atom's bond to one of its light atoms can be several times too low. The layer's copies are spectators, and whatever the equation names is added to them. Every structure has that same count, which stay whole on the slab but are arranged anew, and its energy is taken against the layer alone, as its own search arranged it, which needn't be the lowest way. What is added can squeeze the spectators into the rest of a small cell, which can cost more than on a wide face at this coverage. Only a metal atom that is added, bare or in a complex, may bond to spectators, and not if one of its ligands is their like. Any other bond to one counts as another species, and so as another step. Whether such a layer would form, or last at a process's temperature, isn't tested here.", "the_layer_alone_in_rev-vdW-DF2": {"copies_by_their_bonds": {"N to 1 Al (×2)": 4}}, "known_errors": ["Against 9 binding energies of H, O and small molecules on Ru, Rh and Ir, derived from measurements, the mean absolute error was 0.33 eV (29% of the mean size) in rev-vdW-DF2, 0.49 (43%) in r²SCAN+rVV10, 0.33 (29%) in optB88-vdW and 0.29 (25%) in RPBE. In rev-vdW-DF2, all of them were too strong. RPBE's error is mostly that of NH₃ and two alkanes, which it binds too weakly or not at all. In rev-vdW-DF2, 7 differences between them of over 0.2 eV (0.61 on average) were 25% off, and 100% had the right sign. So rev-vdW-DF2 missed our pass mark (0.2 eV and 25%, with differences under 50% off and 85% right in sign). Trends between faces are barely tested. No measured case had a halogen, a precursor or a large ligand, or was on Mo or a compound.", "That check is of clean faces. Among spectators only two values were checked, water's binding among O on Ru and CO's barrier to burning among O on Rh (with 0.44 of a layer, against the measured 0.5), and the mean absolute error was 0.18 eV (20% of the mean size) in rev-vdW-DF2, 0.33 (37%) in r²SCAN+rVV10, 0.18 (21%) in optB88-vdW and 0.27 (30%) in RPBE. These are too few for a pass.", "A lower arrangement may exist. A fragment that is no step's reactant has seldom had such a start.", "Of 161 random states and tops on covered faces, a search twice as long from another seed found one lower by over 0.1 eV for 29 (18%), by 1.12 eV at most, and only a higher one for 25. It found one for 1 of the 2 that had none.", "In 14 random cases with no spin in the narrower cells, VASP's r²SCAN+rVV10 gave the saddles' heights over their two ends within 0.008 eV of this program's on average (1.0% of their mean size), and 0.04 eV at worst."], "search": "The learned potential PET-MAD relaxed 66 starts, and then 32 changes to the lowest. Some were set aside, as a spectator broke up (14 starts). Another learned potential relaxed the lowest again. DFT relaxed 4 of the proposed structures.", "reaction": "CH3(g) → CH3*", "its_energy_eV": {"covered": {"rev-vdW-DF2": -2.35, "r²SCAN+rVV10": -2.19, "optB88-vdW": -2.42, "RPBE": -1.75, "range": "0.67 eV, 31% of their mean size (0.23 eV without RPBE)", "signs": "agree"}, "clean": {"rev-vdW-DF2": -2.27, "r²SCAN+rVV10": -2.11, "optB88-vdW": -2.3, "RPBE": -1.95}}, "rise_from_the_clean_face_eV": {"rev-vdW-DF2": -0.08, "r²SCAN+rVV10": -0.08, "optB88-vdW": -0.12, "RPBE": 0.19, "range": "0.31 eV, 264% of their mean size (0.04 eV without RPBE)", "signs": "differ, but only by RPBE's"}, "in_rev-vdW-DF2": {"bonded": "C to 1 Al", "bonded_on_the_clean_face": "C to 1 Al", "bonds_to_the_slab_Å": {"C1–Al(s)": [2.02]}, "own_bonds_Å": {"C1–H2": 1.1, "C1–H3": 1.1, "C1–H4": 1.1}, "bader_charge_e": -0.75, "bader_charges_e": {"C1": -0.66, "H2": -0.03, "H3": -0.03, "H4": -0.03}, "work_function_eV": {"the_layer_alone": 2.29, "with_it": 2.38}, "to_the_nearest_spectators_Å": ["H4–H(l) 2.21", "H3–C(l) 2.81", "H3–H(l) 4.57"], "structure_Å": "C1 0.00 0.00 2.15; H2 -0.83 0.64 2.50; H3 -0.16 -1.02 2.52; H4 0.93 0.37 2.59; Al(s) 0.21 -0.06 0.14; H(l) 3.10 0.51 3.03; C(l) -2.86 -1.79 2.64; H(l) 2.68 -4.23 4.12"}, "notes": ["Some of the clean face's values are from a cell of another width."], "run_times": ["a search for a fragment's layers with the learned potential PET-MAD (230 atoms): 6,052 s on 16 vCPUs (AMD EPYC).", "anneals by molecular dynamics, and relaxations with a learned potential, and not DFT (170 atoms): 183 s on one shared H100.", "relaxations with a learned potential, and not DFT, 2 runs (170 to 174 atoms): 3 s each on one shared H100.", "rev-vdW-DF2 relaxation of a slab in our DFT code, 9 runs (170 to 174 atoms): 181 to 540 s each on 16 vCPUs (AMD EPYC, Intel Xeon).", "rev-vdW-DF2 single point on a slab in our DFT code, with a search for lower electronic states, 4 runs (170 to 174 atoms): 59 to 1,114 s each on 16 vCPUs (AMD EPYC, Intel Xeon).", "a search for a fragment's poses with the learned potential PET-MAD (114 atoms): 247 s on 16 vCPUs (Intel Xeon).", "a search for a fragment's poses among spectators with the learned potential PET-MAD (174 atoms): 1,134 s on 16 vCPUs (Intel Xeon).", "r²SCAN+rVV10 single point on a slab in our DFT code, with a search for lower electronic states, 2 runs (170 to 174 atoms): 243 to 474 s each on 16 vCPUs (AMD EPYC, Intel Xeon).", "optB88-vdW single point on a slab in our DFT code, with a search for lower electronic states, 2 runs (170 to 174 atoms): 81 to 120 s each on 16 vCPUs (AMD EPYC, Intel Xeon).", "RPBE single point on a slab in our DFT code, with a search for lower electronic states, 2 runs (170 to 174 atoms): 68 to 101 s each on 16 vCPUs (AMD EPYC, Intel Xeon).", "rev-vdW-DF2 force constants of an adsorbate by finite differences in our DFT code (174 atoms): 1,026 s on 16 vCPUs (Intel Xeon)."]}